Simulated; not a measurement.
{"formula": "YV6Sn2Ge4", "space_group": "P6/mmm", "property": "electric field gradients and quadrupole couplings", "method": {"name": "r²SCAN", "program": "dft", "known_error": "In our tests on 74 crystals, 83 quadrupole couplings of various elements lay typically 10% from the measured ones, and within 25% four times in five, though small ones can be far off."}, "notes": ["The gradients are for atoms at rest. Vzz is the tensor's principal value of largest size. A coupling is the size of eQVzz/h, for the isotope's tabulated quadrupole moment Q (Stone, IAEA, INDC(NDS)-0833, 2021). A site's number counts its element's sites in the structure's order.", "Spin–orbit coupling is left out, which can move the gradients at and beside Sn. In our tests it moved some heavy elements' by next to nothing, and Bi's in Bi₂Se₃ by over half.", "The remaining notes are on the crystal's structure and ground state.", "r²SCAN puts grey tin, the reference for Sn, about 0.1 eV per atom too far below white tin, the metal (against the real difference in Mehl et al., arXiv:2010.07168). So a metal's formation energy can be about 0.1 eV too high for each Sn atom, as our fit to measured intermetallics also finds, with a wide scatter. That changes its energy above the hull only where elemental Sn is a competing phase."], "caution": "Some of these results are doubtful; see the notes after them.", "values": {"sites": {"Y": {"Vzz_1e21_V_per_m2": -3.44, "asymmetry": 0.0}, "V": {"Vzz_1e21_V_per_m2": -6.66, "asymmetry": 0.88, "Vzz_axis": "at right angles to c", "isotope": "51V", "quadrupole_coupling_size_MHz": 8.38, "highest_NQR_line_MHz": 1.65}, "Sn": {"Vzz_1e21_V_per_m2": -24.4, "asymmetry": 0.0}, "Ge1": {"Vzz_1e21_V_per_m2": -12.3, "asymmetry": 0.0, "isotope": "73Ge", "quadrupole_coupling_size_MHz": 58.2, "highest_NQR_line_MHz": 9.71}, "Ge2": {"Vzz_1e21_V_per_m2": 11.1, "asymmetry": 0.0, "isotope": "73Ge", "quadrupole_coupling_size_MHz": 52.8, "highest_NQR_line_MHz": 8.8}}}, "structure": {"cell": {"a": 5.248, "c": 8.977}, "sites": [["Y", "1a", 0, 0, 0], ["V", "6i", 0.5, 0, 0.239], ["Sn", "2d", "1/3", "2/3", 0.5], ["Ge", "2c", "1/3", "2/3", 0], ["Ge", "2e", 0, 0, 0.311]], "relaxed_in": "r²SCAN", "starting_structure": "a calculated one from the Open Quantum Materials Database"}, "ground_state": {"method": "r²SCAN", "program": "dft", "energy_above_hull_meV_per_atom": 71, "magnetic_order": "none"}, "notes_on_the_results": {"notes": ["By Löwdin's projections, V's d orbitals hold 4.00 electrons, and dxy + dx²−y² − (dxz + dyz)/2 − dz² is −0.24, with z along the axis of Vzz. These counts move charge from anions to cations, so they compare only between sites with like neighbours, and to about 0.03 electron. A positive imbalance makes Vzz more positive, but uneven p orbitals, which aren't counted, often outweigh it.", "At Y, Sn, Ge1 and Ge2, a coarser mesh of k-points may change the gradient by up to a quarter, or by 0.04 × 10²¹ V/m² where it is small.", "Where the asymmetry is near 1, Vzz's sign and axis say little."]}, "run_times": {"this_property": ["r²SCAN single point with electric field gradients (13 atoms, 1,008 k-points): 7 s on 16 vCPUs (Intel Xeon).", "r²SCAN single point with electric field gradients (13 atoms, 600 k-points): 40 s on 4 vCPUs (Intel Xeon).", "r²SCAN single point (13 atoms, 600 k-points): 57 s on 4 vCPUs (Intel Xeon).", "Together these used 8.3 vCPU-minutes."]}}